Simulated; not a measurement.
{"formula": "RePCl9", "space_group": "P-1", "property": "lattice thermal conductivity", "of": {"temperature_K": 300}, "method": {"name": "the phonons' Boltzmann equation with three-phonon, four-phonon and isotope scattering but none by spins, and wave-like tunnelling between branches, on forces from r²SCAN+rVV10", "program": "The DFT code, phono3py 4.13 and FourPhonon 1.3, with our own scripts for the force constants", "known_error": "Our test against measurement left out runs that failed such a check."}, "notes": ["The forces are those of the antiferromagnetic state that was calculated, at 0 K. Heat that the spins carry is left out, and so is their scattering of phonons. That scattering would lower the lattice's part, above all where the spins are disordered. In our test at 300 K, MnF₂, MnO and MnTe, and NiO and Fe₂O₃ with a U, came out at 0.7 to 1.4 times their measured conductivities, but Cr₂O₃ at 3.4 times.", "An element's sites are numbered in the order in which the structure lists them.", "Wavevectors q are in the reciprocal axes of the conventional cell.", "The values leave out spin–orbit coupling.", "The remaining notes are on the crystal's structure and ground state.", "Without a U, the gap in r²SCAN+rVV10 of a compound with moments on an open d shell can be several times too narrow.", "With spin–orbit coupling a gap in r²SCAN+rVV10 is usually too narrow, so it needn't be nearer the real one than the gap without.", "The magnetic orders were compared without spin–orbit coupling, which is strong on Re, and can change which is lowest.", "r²SCAN+rVV10 can choose the wrong magnetic order, or give one to a crystal that really has none."], "caution": "Some of these results are doubtful; see the notes after them.", "structure": {"cell": {"a": 6.78, "b": 8.893, "c": 9.302, "alpha": 100.25, "beta": 95.46, "gamma": 96.22}, "sites": [["Re", "2i", 0.1135, 0.1285, 0.1731], ["P", "2i", 0.4517, 0.3149, 0.7212], ["Cl", "2i", 0.0168, 0.7438, 0.6251], ["Cl", "2i", 0.084, 0.3393, 0.0579], ["Cl", "2i", 0.1287, 0.9126, 0.2844], ["Cl", "2i", 0.2199, 0.9853, 0.9489], ["Cl", "2i", 0.2381, 0.4463, 0.7303], ["Cl", "2i", 0.337, 0.5947, 0.3779], ["Cl", "2i", 0.3458, 0.1111, 0.6115], ["Cl", "2i", 0.4431, 0.2153, 0.2601], ["Cl", "2i", 0.4406, 0.6946, 0.0798]], "relaxed_in": "r²SCAN+rVV10", "starting_structure": "a measured one from the Crystallography Open Database"}, "values": {"conductivity_W_per_m_K": null}, "ground_state": {"method": "r²SCAN+rVV10", "program": "dft", "energy_above_hull_meV_per_atom": 0, "magnetic_order": "antiferromagnetic"}, "notes_on_the_results": {"notes": ["The conductivity isn't settled, since much of the heat would pass by tunnelling between modes, which this method overestimates in a crystal of weakly bound layers, chains or molecules.", "The solution itself came to 0.34 W/(m K), as a mean over directions. That and the figures below may be far off, and count as no values. The force constants were fitted to the forces in 70 randomly displaced supercells, with Born charges found by perturbation theory with PBEsol+U, on the crystal as relaxed in that, with a U of 2.5 eV on Re.", "By direction, the solution came to 0.33 W/(m K) along a, 0.34 along b and 0.32 along c, and its principal values are 0.29, 0.34 and 0.39. The lowest lies 35° from c. The lowest isn't settled, since much of it is tunnelling between modes, which this method overestimates across weakly bound layers or chains. The middle principal value, 0.34, may be too high, since 36% of it is tunnelling between modes, which this method overestimates across weakly bound chains or molecules.", "The heat capacity is 1.49 MJ/(m³ K). In displacements as large as classical thermal motion's, the cubic forces are 16% of the harmonic ones. The strongest bonds set that figure, which says little of a loosely held atom. Over all the modes, most of which carry little heat, the phonons' widths are on average 6.0% of their frequencies, and would be 3.0% without four-phonon scattering. Four-phonon collisions make 19% of the scattering of those that carry the heat.", "Half of the heat is carried by phonons below 23 cm⁻¹, and nine tenths below 61, in a spectrum that reaches 656 and whose widest gap runs from 439 to 621. Half is carried by free paths of over 6.6 nm, in modes that hold 0.65% of the heat capacity. Half is carried by phonons that are faster than 1.5 km/s, and half by those that live longer than 4.1 ps. These medians follow whichever modes still carry the heat, so more scattering can raise them.", "By frequency, in steps of 20 cm⁻¹ from zero, the shares of the heat are 36, 45, 8, 3, 1, 0, 0 and 1%, with 5% above 160. By branch, counted from the lowest at each wavevector, the first 6 carry 24, 30, 26, 3, 3 and 2%, and the other 60 together 13%.", "These are the 8 modes with the largest shares of the heat on this mesh of 315 wavevectors, each with its number of equivalent wavevectors, its frequency, speed and lifetime, and their joint share: branch 3 at q = (1/9, 0, 0), ×2, 14 cm⁻¹, 2.5 km/s, 13 ps, 3.2%; branch 3 at q = (0, 1/7, 0), ×2, 14 cm⁻¹, 2.6 km/s, 9.6 ps, 2.5%; branch 3 at q = (0, 0, 1/5), ×2, 22 cm⁻¹, 2.8 km/s, 5.6 ps, 2.4%; branch 3 at q = (1/9, −1/7, 0), ×2, 22 cm⁻¹, 2.8 km/s, 6.7 ps, 2.0%; branch 2 at q = (0, 1/7, 0), ×2, 11 cm⁻¹, 1.9 km/s, 14 ps, 2.0%; branch 3 at q = (0, 1/7, −1/5), ×2, 21 cm⁻¹, 2.4 km/s, 6.6 ps, 1.8%; branch 2 at q = (1/9, 0, 0), ×2, 9 cm⁻¹, 1.7 km/s, 14 ps, 1.5%; branch 1 at q = (0, 0, 1/5), ×2, 10 cm⁻¹, 1.4 km/s, 13 ps, 1.5%. The modes nearest Γ also stand for the longer waves that the mesh misses, so their shares, and those of the lowest frequencies, depend on the mesh. The four-phonon rates are sampled at random, so the lifetime and share of a mode that is scattered mostly that way can be far off.", "It would be 20% higher without four-phonon scattering, 2% higher with one isotope of each element, and the same by relaxation times. Tunnelling between modes gives 41% of it, or 0.14 W/(m K), which is left out of the shares of the heat above. Our own correction for the longest sound waves, which phono3py's mesh samples poorly, gives 9% of the conductivity. In grains of 100 nm, whose walls scatter every phonon, it is 0.32 W/(m K), or 94% as much. That includes 0.14 W/(m K) of tunnelling, which was calculated again with the walls' scattering added to the modes' widths. Of the heat in those grains, tunnelling aside, half is carried below 24 cm⁻¹ and nine tenths below 65, and the lowest three branches carry 78%. Tunnelling isn't calculated again for the mean values without four-phonon scattering and with one isotope of each element, but is held at 0.14 W/(m K).", "By the fitted force constants, the lowest optical mode at Γ is 42 cm⁻¹, with 73% of its kinetic energy on Cl (28% on Cl1 and 15% on Cl2) and 25% on Re; and the lowest mode of the waves that double the cell, at q = (0, 0, 1/2), is 22 cm⁻¹, moving the atoms mostly along a, with 56% of its kinetic energy on Cl and 40% on Re. Under 40 cm⁻¹ the fit can be off by tens of cm⁻¹, and can hide a weak instability. A mode can be low because its atoms are heavy, so these shares needn't show which atom is held most loosely.", "At 300 K its phonons are strongly damped. Heat then also shifts their frequencies, which is left out, and can change the value by a third or more.", "A separate calculation of its harmonic spectrum, by frozen waves, found no imaginary mode at its own wavevectors.", "The remaining notes are on the crystal's structure and ground state.", "The ground state's band edges weren't searched for again with spin–orbit coupling, so its gap with that may be too wide."]}, "run_times": {"this_property": ["Drawing of randomly displaced supercells: 6 s on 4 vCPUs (AMD EPYC).", "r²SCAN+rVV10 single point, 74 runs (spin-polarised): from 25 s (132 atoms, 2 k-points) to 12 min (220 atoms, 4 k-points) on 16 vCPUs, summing to 3.1 h.", "PBEsol+U single point (44 atoms, 12 k-points, spin-polarised): 10 s on 16 vCPUs (Intel Xeon).", "PBEsol+U relaxation, 3 runs (44 atoms, spin-polarised): from 22 s (8 k-points, 2 steps) to 2.1 min (12 k-points, 20 steps) on 16 vCPUs (Intel Xeon), summing to 3.8 min.", "PBEsol+U single point with band energies, 2 runs (44 atoms, 48 k-points, spin-polarised): 83 s (bands at 23 k-points) and 1.7 min (bands at 54 k-points) on 16 vCPUs (Intel Xeon).", "PBEsol+U DFPT permittivity and Born charges with their ground state (44 atoms, 18 k-points, further k-points of its own for the field's response, spin-polarised): 10 min on 16 vCPUs (Intel Xeon).", "phono3py and FourPhonon, phonon Boltzmann transport with three-phonon scattering and randomly sampled four-phonon processes, after a fit of force constants to given forces (22 atoms, 315 three-phonon q-points): 18 min on 16 vCPUs (Intel Xeon).", "Together these used 59 vCPU-hours."]}}